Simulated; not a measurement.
{"property": "XPS core-level shifts at a defect", "host": "zinc-blende GaAs", "formula": "GaAs", "space_group": "F-43m", "defect": "Sc on a site of Ga", "symbol": "Sc_Ga(0)", "charge": 0, "series": ["Core-level shifts of the host's atoms around a guest on a site of Ga in zinc-blende GaAs"], "method": "Every value is calculated by DFT, and not measured, in the plane-wave PAW program VASP 6.6.1. The cell has 216 sites, on a lattice from r²SCAN in our DFT code, with one mean-value k-point, a cutoff of 410 eV, a finer grid for the density than usual and the PAW files As_GW, Ga_GW and Sc_sv. The Ga that gets a hole has Ga_d_GW instead, whose d shell is in the valence, both with the hole and without, but not in the relaxation or the table of atoms. The start is the lowest state of this charge in an earlier search of many sites, shapes and spins, in r²SCAN and HSE06. Its relaxation is in the meta-GGA r²SCAN, as a closed shell. That state's bonds, charges and core levels are used to choose at most three atoms, within 5.5 Å of the defect. On that structure, r²SCAN, the screened hybrid HSE06 and the GGA PBEsol give each one's binding energy as the difference of two total energies (ΔSCF), without and with a whole core hole. Its electron leaves the cell, the valence electrons relax, and the atoms and the other core electrons are held. The hole has no spin, and there is no spin–orbit coupling. Such an energy holds a constant of the PAW file, so only its shift is given, from a reference in the same supercell. Our own code aligns each cell with the perfect one by its far atoms' core levels, and takes out the potential of a charged defect's images, as Kumagai and Oba's point charges (Phys. Rev. B 89, 195205) in the crystal's calculated static permittivity. Bader charges are from critic2, with the smooth valence density summed in the whole density's basins, so they can differ from all-electron ones. The warm-ups start from neutral atoms' density, which in a charged cell draws a harmless warning from VASP's mixer (BRMIX).", "definitions": "A positive shift is to a higher binding energy. It's that between two peaks of one sample, with one Fermi level, in the limit of few defects. A defect that moves the Fermi level also moves all the peaks together, which isn't counted. A charged defect's own potential is counted, with no screening by free carriers or by a nearby defect of the other sign. The initial-state part is from the Kohn–Sham core level in the ground state, and the screening part is the rest, which is negative where the electrons screen the hole better than at the reference. The final state is the one that an SCF with a closed shell reached, and there are no satellites, widths or intensities. Few atoms lie beside a dilute defect, so a shift doesn't show that its peak could be seen. A small v is a vacancy.", "lab_check": "This method missed its lab check, whose mark was a mean miss of 25%. On 36 shifts of a host's atom with one or two known bonds changed, r²SCAN's mean miss was 0.63 eV, or 56% of the measured shifts' mean size (59% in HSE06 and 52% in PBEsol). Of the 34 that were measured at 0.3 eV or more, it gave 33 the right sign and 1 almost no shift, but it gave the smaller shift of Si–H in silicon the wrong sign. All are lines of O, C, Si, Ge or As, so no metal's line was checked, and none was measured at a lone defect in a bulk crystal. They are of the same bond at a surface, at an interface or in a film, where its strain, screening and charge differ. Our shift was too large in 13 of the 14 where our defect was charged (mostly O–H), and too small in 15 of the 22 where it was neutral. On 6 shifts between two forms of a guest, mostly in heavily doped or implanted samples, r²SCAN's mean miss was 2.55 eV (89%), with every sign right. Most of that miss is from two shifts in SiO₂ between forms of opposite charge, which it made about 2.5 times too large.", "known_error": "In our tests in r²SCAN, a cell about twice as large moved 35 shifts at 16 charged defects by a mean 0.02 eV (1.5% of their mean size) and at most 0.08, and 12 shifts at 6 neutral ones by a mean 0.04 eV (6%) and at most 0.15, at a deep defect in silicon. A cutoff of 600 eV with harder PAW files for the light elements moved 20 shifts by a mean 0.01 eV (0.7%). Like atoms' core levels in the perfect cells differ by up to 0.04 eV, and mostly by under 0.01, so a shift of under 0.1 eV means little. Searching 47 defects again, with three times the random moves, found a state that was over 0.1 eV lower at 5 of their 154 stable charges (3%), all in oxides.", "notes": ["Sc's own line isn't given, as this defect is the reference for Sc's other forms in this crystal.", "With one k-point, atoms that should be alike beside a deep defect in silicon can differ in their places and shifts, and the most shifted of them is the one given. This host's narrow gap probably gives it the same error.", "This PAW file for As freezes the shallow 3d shell that holds the hole, which can put its shifts off, above all beside O or F. "], "lines": [{"line": "As 3d", "atom": "As5", "which": "the As whose bonds the defect changes most, or one of several such, which is on or near a site of its own, 2.6 Å from the nearest part of the defect", "neighbours_in_r²SCAN": "3 Ga at 2.44 Å and 1 Sc at 2.60 Å", "Bader_charge_in_r²SCAN_e": -0.93, "against": "the line of As in the perfect crystal", "shift_eV": {"r²SCAN": -0.33, "HSE06": -0.32, "PBEsol": -0.31}, "agreement_between_methods": "The three methods agree on the sign. They span 0.02 eV, or 6% of their mean size.", "parts_in_r²SCAN_eV": {"initial_state": -0.41, "screening": 0.08}, "alignment_and_images_included_in_r²SCAN_eV": 0.0, "reference_sites_in_r²SCAN": [{"neighbours": "4 Ga at 2.45 Å", "Bader_charge_e": -0.67}]}, {"line": "Ga 2p", "atom": "Ga6", "which": "of the Ga at and around the defect, the one with the largest initial-state shift, which is on or near a site of its own, 4.0 Å from the nearest part of the defect", "neighbours_in_r²SCAN": "4 As at 2.44 to 2.46 Å", "Bader_charge_in_r²SCAN_e": 0.67, "against": "the line of Ga in the perfect crystal", "shift_eV": {"r²SCAN": 0.0, "HSE06": 0.01, "PBEsol": 0.0}, "agreement_between_methods": "The three methods agree that it's within 0.1 eV of zero. They span 0.01 eV.", "parts_in_r²SCAN_eV": {"initial_state": 0.01, "screening": -0.01}, "alignment_and_images_included_in_r²SCAN_eV": 0.0, "reference_sites_in_r²SCAN": [{"neighbours": "4 As at 2.45 Å", "Bader_charge_e": 0.67}]}], "structure_in_r²SCAN": {"shape": "One Sc lies on a 4-fold site of Ga, with 4 As at 2.59 to 2.60 Å.", "largest_force_eV_per_Å": 0.01, "triplet_above_the_closed_shell_at_this_structure_and_k_point_eV": 1.57, "nearest_and_most_shifted_atoms": {"columns": "atom, x, y and z (Å from the defect's middle), Bader charge (e), and initial-state shift (eV; As 3d and Ga 2p) from its own site in the perfect crystal, or for one of the defect's own atoms from its reference. The initial-state shifts of Ga are rough here, with the d shell frozen, which has moved them by up to 0.6 eV, or more than their size", "rows": ["Sc1 0.000 0.000 0.000 +1.64 –", "As2 -1.507 -1.490 1.492 -0.93 -0.40", "As3 1.493 -1.487 -1.510 -0.93 -0.40", "As4 1.491 1.513 1.488 -0.92 -0.40", "As5 -1.499 1.501 -1.501 -0.93 -0.41", "Ga6 2.858 0.019 2.855 +0.67 +0.01", "Ga7 2.858 -2.856 -0.015 +0.67 +0.01", "Ga8 -0.012 -2.856 2.859 +0.67 +0.00", "Ga9 -2.870 0.006 2.858 +0.67 +0.00", "Ga10 -2.874 -2.855 -0.004 +0.67 +0.00", "Ga11 -0.002 -2.855 -2.875 +0.67 +0.00", "Ga12 -0.002 2.878 2.856 +0.67 +0.00", "Ga13 2.861 0.006 -2.875 +0.67 +0.00", "Ga14 2.861 2.876 -0.006 +0.67 +0.00", "Ga15 -2.869 2.872 -0.015 +0.67 +0.00", "Ga16 -2.869 0.016 -2.873 +0.67 +0.00", "As17 1.412 -1.406 4.243 -0.67 +0.01", "As18 4.245 -1.408 1.409 -0.67 +0.01", "As19 -1.424 1.429 4.244 -0.67 +0.01", "As20 4.248 1.427 -1.426 -0.67 +0.01"]}, "primitive_cell_Å": ["2.8340 -2.8341 0.0000", "-2.8340 0.0000 -2.8340", "2.8340 2.8341 0.0000"], "supercell_matrix": [[3, 6, 3], [3, 0, 3], [3, 0, -3]], "nearest_image_Å": 17}, "run_times": ["r²SCAN relaxation in VASP, with core levels and a triplet's single point (216 atoms): 1,201 s on 16 vCPUs (AMD EPYC).", "r²SCAN relaxation of the perfect cell in VASP, with core levels (216 atoms): 655 s on 16 vCPUs (AMD EPYC).", "r²SCAN single point in VASP, and its Bader charges in critic2, 2 runs (216 atoms): 976 to 1,132 s each on 16 vCPUs (AMD EPYC, Intel Xeon).", "r²SCAN single points without a core hole and with each, in VASP, from a semilocal warm-up, 4 runs (216 atoms): 730 to 1,392 s each on 16 vCPUs (AMD EPYC, Intel Xeon).", "HSE06 single point without a core hole, in VASP, from a semilocal warm-up, 4 runs (216 atoms): 1,531 to 2,732 s each on 16 vCPUs (AMD EPYC, Intel Xeon).", "HSE06 single point with a core hole, in VASP, from a semilocal warm-up, 4 runs (216 atoms): 1,613 to 2,298 s each on 16 vCPUs (AMD EPYC, Intel Xeon).", "PBEsol single points without a core hole and with each, in VASP, from a semilocal warm-up, 4 runs (216 atoms): 428 to 630 s each on 16 vCPUs (AMD EPYC, Intel Xeon).", "PBEsol single point without a core hole, in VASP, from a semilocal warm-up (216 atoms): 140 s on 16 vCPUs (Intel Xeon)."]}